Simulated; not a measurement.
{"formula": "YMg2Al", "space_group": "P4/mmm", "property": "optical response and colour of a metal", "method": {"name": "r²SCAN", "program": "dft", "known_error": "In our tests on 21 metals, its reflectance near 633 nm missed the measured one by 4 percentage points in the median, but by 19 to 28 in copper, TiN and AuAl₂, and in an earlier test by 38 in VN."}, "notes": ["The spectrum is that of independent particles, without local fields or spin–orbit coupling. The free electrons' damping isn't calculated, but taken as 0.1 eV. The transitions between bands are smeared by 0.1 eV, and their lifetimes, which would smooth peaks and dips, are left out.", "A reflectance is a flat surface's at normal incidence, and the colour is that of its mirror reflection in daylight. They and ε are means over polarisations. The film is free-standing and has that mean ε, and the sunlight is AM1.5G. The sphere is far smaller than the wavelength, and a value for a range is a mean over photon energy. The dip is the lowest clear local minimum from 390 to 750 nm, and its place is only rough.", "The lowest plasmon is taken as the first energy at which ε₁ rises through zero with an ε₂ under 2, or under 5 if that zero is sharp. The strongest peak of energy loss can lie far higher. Over 8 eV ε₁ often grazes zero, so the plasmon can be many eV wide, and another zero could have counted. Its energy hasn't been tested against measurement."], "structure": {"cell": {"a": 4.399, "c": 4.737}, "sites": [["Y", "1a", 0, 0, 0], ["Mg", "2e", 0, 0.5, 0.5], ["Al", "1c", 0.5, 0.5, 0]], "relaxed_in": "r²SCAN", "starting_structure": "a calculated one from the Alexandria database"}, "values": {"unscreened_plasma_energy_of_free_electrons_eV": 4.84, "least_unscreened_plasma_energy_over_polarisations_eV": 4.2, "polarisation_of_plasmon_and_onset": "across c", "lowest_plasmon_eV": 12.61, "interband_onset_eV": null, "reflectance_percent": {"450 nm": 56, "550 nm": 55, "633 nm": 55, "650 nm": 55}, "permittivity_at_633_nm": {"ε1": 0.3, "ε2": 18}, "dip_in_reflectance": {"wavelength_nm": 400, "reflectance_percent": 47}, "interband_ε2": {"0.5 eV": 59, "0.75 eV": 34, "1 eV": 25, "1.25 eV": 20, "1.5 eV": 15, "2 eV": 18, "3 eV": 10, "5 eV": 6.1}, "colour_CIELAB": {"L*": 79, "a*": 0, "b*": 0, "C*": 0}, "sunlight_absorbed_by_an_opaque_piece_percent": 39, "daylight_through_a_10_nm_film_percent": 26, "width_of_hyperbolic_range_eV": 0.0, "absorption_of_a_small_sphere_in_water_um2_per_um3": {"400 to 700 nm": 20, "700 to 1350 nm": 6.2}, "mean_interband_ε2_from_800_to_2500_nm": 28}, "ground_state": {"method": "r²SCAN", "program": "dft", "energy_above_hull_meV_per_atom": 49, "magnetic_order": "none"}, "notes_on_the_results": {"notes": ["The free electrons' plasma energy is 4.84 eV (5.1 across c and 4.2 along c). The plasmon is given for light polarised across c, where the crystal conducts best. That polarisation's ε₁ first rises through zero at 3.15 eV, but with an ε₂ of 8.9 that is too damped to count as a plasmon. The lowest zero that is sharp, or has little loss, is the plasmon at 12.61 eV.", "Up to 8 eV, the mean ε₂ of the transitions between bands has local peaks of 68 at 0.4 eV and 18 at 2.0 eV. For light polarised across c, the ε₂ of the transitions between bands is already over 1 at 0.3 eV, the lowest energy that is looked at, so no onset is given. A clear window, in which it stays under 1 just above the plasmon, is looked for only where the plasmon lies under 5 eV.", "At 633 nm, by axis, ε is −4.7 + 14i across c and 10 + 27i along c.", "The absorption of a small sphere of it in water has no strong, clear peak between 0.5 and 5 eV, but rises to 84 μm² per μm³ by 5 eV. The sphere's plasmon needs ε₁ near −3.5 and a small ε₂.", "From 1.17 eV to 2.47 eV, ε₁ is negative for one polarisation and positive for another, and that is the widest of several such stretches. But to count as hyperbolic it has to be larger in size than ε₂ in both, and no such range is 0.05 eV wide. Within that stretch it comes nearest at 1.60 eV, where ε is −11 + 14i across c and 10 + 13i along c."]}, "run_times": {"this_property": ["r²SCAN single point with independent-particle optics (4 atoms, 600 k-points, 150-point k-mesh for the optics, 51 bands, k·p interpolation between the k-points): 22 s on 4 vCPUs (AMD EPYC)."]}}